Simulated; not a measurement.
{"formula": "Y2Pt2Si3", "space_group": "Cmcm", "property": "relaxed structure and formation energy", "method": {"name": "r²SCAN", "program": "our DFT code", "known_error": "On alloys and other crystals with few anions or none in our tests, it missed measured formation enthalpies by 0.05 eV per atom and volumes by 1.5% on average. Its competing phases and elements may have used any of our builds. Put on one zero, their energies agreed within 0.13 meV per atom in nine of ten, but about one magnetic run in fifty ended in another state."}, "notes": ["A learned potential took the relaxation's first steps, and DFT finished it. No distortion of lower symmetry was looked for, except any that an order of spins or orbitals brings, so the crystal may be unstable against one.", "The values with spin–orbit coupling rest on a further run, with no atom moved. All the others leave it out. In our tests on six compounds, our DFT code and VASP differed by 0.01 eV per atom on average in the coupling's effect on the formation energy.", "The hull is built from a list of measured and predicted phases of these elements, in the same method. Most of those were relaxed by a learned potential and then loosely by DFT, which in a few left the potential's cell as it was.", "In our tests the cohesive energies of 22 transition metals missed by 0.4 eV per atom on average, and a compound carries its elements' errors in proportion.", "The states at the Fermi level are averaged over about 0.1 eV.", "A label such as Y1 counts that element's sites, in the structure's order.", "The formation energy is relative to hcp Y (ferromagnetic in r²SCAN, unlike the real metal; the moments lower that metal by about 40 meV per Y atom), fcc Pt and diamond Si.", "Our list of phases has no other structure of this formula, so none was compared."], "structure": {"cell": {"a": 4.159, "b": 17.538, "c": 6.892}, "sites": [["Y", "4c", 0, 0.0549, 0.25], ["Y", "4c", 0, 0.8471, 0.25], ["Pt", "8f", 0, 0.3086, 0.5465], ["Si", "4c", 0, 0.2262, 0.25], ["Si", "8f", 0, 0.4398, 0.072]], "relaxed_in": "r²SCAN", "before_relaxation": {"source": "a calculated one from the Alexandria database", "space_group": "Cmcm", "cell": {"a": 4.165, "b": 17.647, "c": 6.922}, "sites": [["Y", "4c", 0, 0.0555, 0.25], ["Y", "4c", 0, 0.8475, 0.25], ["Pt", "8f", 0, 0.3092, 0.5468], ["Si", "4c", 0, 0.2264, 0.25], ["Si", "8f", 0, 0.4401, 0.0721]]}}, "values": {"formation_energy_eV_per_atom": -1.083, "energy_above_hull_meV_per_atom": 77, "cohesive_energy_eV_per_atom": 5.88, "band_gap_eV": 0.0, "states_at_fermi_level_per_eV_per_atom": 0.35, "unenhanced_sommerfeld_coefficient_mJ_per_K2_per_mol_of_atoms": 0.82, "density_g_per_cm3": 8.62, "volume_Å3_per_atom": 17.95, "magnetic_order": "none", "formation_energy_with_spin_orbit_eV_per_atom": -1.071, "band_gap_with_spin_orbit_eV": 0.0, "states_at_fermi_level_with_spin_orbit_per_eV_per_atom": 0.34, "dimensions_of_bonding": 3, "is_polar": false, "nearest_neighbours_Å": {"Si–Si": 2.33, "Pt–Si": 2.44, "Y–Si": 2.91}, "neighbours": {"Y1": "9 Si (1 at 3.00, 4 at 3.04 and 4 at 3.15 Å), 4 Pt at 3.47 Å and 1 Y at 3.64 Å", "Y2": "6 Si (4 at 2.91 and 2 at 2.97 Å), 6 Pt (4 at 2.99 and 2 at 3.07 Å) and 1 Y at 3.64 Å", "Pt": "4 Si (1 at 2.44, 1 at 2.50 and 2 at 2.58 Å), 3 Pt (1 at 2.80 and 2 at 2.99 Å) and 5 Y (2 at 2.99, 1 at 3.07 and 2 at 3.47 Å)", "Si1": "6 Pt (2 at 2.50 and 4 at 2.58 Å) and 3 Y (2 at 2.97 and 1 at 3.00 Å)", "Si2": "2 Si at 2.33 and 2.45 Å, 1 Pt at 2.44 Å and 6 Y (2 at 2.91, 2 at 3.04 and 2 at 3.15 Å)"}, "lowest_mixture_of_other_formulas": [{"formula": "Y2PtSi3", "space_group": "P6/mmm", "share_of_atoms": 0.429, "formation_energy_eV_per_atom": -1.089, "structure_is_by_analogy": true}, {"formula": "YPt2Si2", "space_group": "P4/nmm", "share_of_atoms": 0.357, "formation_energy_eV_per_atom": -1.167, "structure_is_from": "the Materials Project"}, {"formula": "YPtSi", "space_group": "Pmmn", "share_of_atoms": 0.214, "formation_energy_eV_per_atom": -1.292, "structure_is_by_analogy": true}], "energy_above_that_mixture_meV_per_atom": 77}, "notes_on_the_results": {"notes": ["No lower state came from starting with parallel spins."]}, "run_times": {"relaxation_and_ground_state": ["The learned potential PET-MAD, first guess at the structure, which DFT may not use (14 atoms): 11 s on 4 vCPUs (AMD EPYC).", "Our DFT code, r²SCAN single point, 4 runs (14 atoms): from 16 s (120 k-points, light settings) to 30 s (120 k-points, spin-polarised, light settings) on 4 vCPUs (AMD EPYC), summing to 83 s.", "Our DFT code, r²SCAN single point (14 atoms, 360 k-points): 10 s on 16 vCPUs (AMD EPYC).", "Our DFT code, r²SCAN relaxation (14 atoms, 162 k-points, 6 steps): 16 s on 16 vCPUs (AMD EPYC).", "Our DFT code, r²SCAN single point with band energies (14 atoms, 200 k-points, bands at 168 k-points): 16 s on 16 vCPUs (AMD EPYC).", "Our DFT code, r²SCAN single point with density of states (14 atoms, 135 k-points, 1,080-point k-mesh for the density of states): 12 s on 16 vCPUs (AMD EPYC).", "Our DFT code, r²SCAN+SOC single point with density of states (14 atoms, 135 k-points, 1,080-point k-mesh for the density of states): 53 s on 16 vCPUs (AMD EPYC).", "Together these used 35 vCPU-minutes."]}}